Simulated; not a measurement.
{"formula": "ZnSnP2", "space_group": "P-4m2", "property": "Bader charges", "method": {"name": "r²SCAN, with Bader's analysis of the density", "program": "our DFT code", "known_error": "In our tests on over 100 crystals, our DFT code's and VASP's mean charges of an element differed by 0.01 e in the median, and by about 0.3 e at most, in perchlorates, where our DFT code's match a calculation with all the electrons."}, "notes": ["A Bader charge is not an oxidation state: in a salt it's usually smaller, and in an alloy it also counts how the atoms share the space.", "Our own script averages the atoms' charges, and gives any maximum of the density on a bond between two like atoms of a non-metal or metalloid to those atoms.", "The values leave out spin–orbit coupling."], "values": {"mean_charges_e": {"Zn": 0.66, "Sn": 1.04, "P": -0.85}, "mean_basin_volumes_Å3": {"Zn": 14.7, "Sn": 22.0, "P": 26.8}}, "structure": {"cell": {"a": 4.004, "c": 5.634}, "sites": [["Zn", "1a", 0, 0, 0], ["Sn", "1c", 0.5, 0.5, 0.5], ["P", "2g", 0, 0.5, 0.2269]], "relaxed_in": "r²SCAN", "starting_structure": "a calculated one from the Alexandria database"}, "ground_state": {"method": "r²SCAN", "program": "our DFT code", "energy_above_hull_meV_per_atom": 0, "magnetic_order": "none"}, "notes_on_the_results": {"notes": ["The remaining notes are on the crystal's structure and ground state.", "At its size, the gap in r²SCAN is typically 20 to 40% too narrow, by our tests, and can be under half the real one."]}, "run_times": {"this_property": ["Our DFT code, r²SCAN single point with Bader charges (4 atoms, 400 k-points): 7 s on 4 vCPUs (AMD EPYC)."]}}